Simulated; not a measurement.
{"formula": "Sc4PdCuGa2", "space_group": "R-3m", "property": "optical response and colour of a metal", "method": {"name": "r²SCAN", "program": "dft", "known_error": "In our tests on 21 metals, its reflectance near 633 nm missed the measured one by 4 percentage points in the median, but by 19 to 28 in copper, TiN and AuAl₂, and in an earlier test by 38 in VN."}, "notes": ["The spectrum is that of independent particles, without local fields or spin–orbit coupling. The free electrons' damping isn't calculated, but taken as 0.1 eV. The transitions between bands are smeared by 0.1 eV, and their lifetimes, which would smooth peaks and dips, are left out.", "A reflectance is a flat surface's at normal incidence, and the colour is that of its mirror reflection in daylight. They and ε are means over polarisations. The film is free-standing and has that mean ε, and the sunlight is AM1.5G. The sphere is far smaller than the wavelength, and a value for a range is a mean over photon energy.", "The lowest plasmon is taken as the first energy at which ε₁ rises through zero with an ε₂ under 2, or under 5 if that zero is sharp. The strongest peak of energy loss can lie far higher. Over 8 eV ε₁ often grazes zero, so the plasmon can be many eV wide, and another zero could have counted. Its energy hasn't been tested against measurement."], "values": {"unscreened_plasma_energy_of_free_electrons_eV": 3.56, "least_unscreened_plasma_energy_over_polarisations_eV": 3.46, "polarisation_of_plasmon_and_onset": "none, as they are those of the mean ε", "lowest_plasmon_eV": 13.75, "interband_onset_eV": null, "reflectance_percent": {"450 nm": 38, "550 nm": 42, "633 nm": 43, "650 nm": 42}, "permittivity_at_633_nm": {"ε1": 2.6, "ε2": 13}, "interband_ε2": {"0.5 eV": 71, "0.75 eV": 23, "1 eV": 12, "1.25 eV": 12, "1.5 eV": 13, "2 eV": 13, "3 eV": 10, "5 eV": 12}, "colour_CIELAB": {"L*": 71, "a*": 0, "b*": 5, "C*": 5}, "sunlight_absorbed_by_an_opaque_piece_percent": 49, "daylight_through_a_10_nm_film_percent": 36, "width_of_hyperbolic_range_eV": 0.0, "absorption_of_a_small_sphere_in_water_um2_per_um3": {"400 to 700 nm": 18, "700 to 1350 nm": 9.9}, "mean_interband_ε2_from_800_to_2500_nm": 21}, "structure": {"cell": {"a": 4.682, "c": 22.94}, "sites": [["Sc", "6c", 0, 0, 0.1257], ["Sc", "6c", 0, 0, 0.3757], ["Pd", "3a", 0, 0, 0], ["Cu", "3b", 0, 0, 0.5], ["Ga", "6c", 0, 0, 0.249]], "relaxed_in": "r²SCAN", "starting_structure": "a calculated one from the Alexandria database"}, "ground_state": {"method": "r²SCAN", "program": "dft", "energy_above_hull_meV_per_atom": 18, "magnetic_order": "none"}, "notes_on_the_results": {"notes": ["The free electrons' plasma energy is 3.56 eV (3.6 across c and 3.5 along c). The mean ε₁ first rises through zero at 1.61 eV, but with an ε₂ of 13 that is too damped to count as a plasmon. The lowest zero that is sharp, or has little loss, is the plasmon at 13.75 eV.", "Up to 8 eV, the mean ε₂ of the transitions between bands has a local peak of 13 at 4.3 eV. It is already over 1 at 0.3 eV, the lowest energy that is looked at, so no onset is given. A clear window, in which it stays under 1 just above the plasmon, is looked for only where the plasmon lies under 5 eV.", "The absorption of a small sphere of it in water has no strong, clear peak between 0.5 and 5 eV, but rises to 45 μm² per μm³ by 5 eV. The sphere's plasmon needs ε₁ near −3.5 and a small ε₂.", "From 1.59 eV to 1.66 eV, ε₁ is negative for one polarisation and positive for another. But to count as hyperbolic it has to be larger in size than ε₂ in both, and no such range is 0.05 eV wide. Within that stretch it comes nearest at 1.62 eV, where ε is 0.29 + 13i across c and −0.37 + 13i along c."]}, "run_times": {"this_property": ["r²SCAN single point with independent-particle optics (8 atoms, 500 k-points, 68 empty bands, k·p interpolation between the k-points): 70 min on 4 vCPUs (AMD EPYC)."]}}